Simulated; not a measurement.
{"formula": "Ag2Zn3F8", "space_group": "C2/m", "property": "point defect", "of": {"defect": "O on F's site", "site": ["F", "4i", 0.0974, 0, 0.6749]}, "method": {"name": "r²SCAN supercell at one k-point, searched from several starting structures in PBEsol, corrected for its size, and set against HSE06's band edges", "program": "VASP 6.6.1, with our DFT code for the band edges and the permittivity, and pydefect 0.10.1 for the correction", "known_error": "Twenty-four acceptors' levels were 0.26 eV from measured ones on average, and mostly too deep, and localised holes were up to 0.8 eV too deep; formation energies were 0.5 eV off for Schottky and Frenkel pairs, nearly all in halides, and a like calculation of neutral oxygen vacancies was 0.8 eV off."}, "notes": ["The remaining notes are on the crystal's structure and ground state.", "r²SCAN puts Cu's and Ag's filled d levels too high, so such a compound's gap is typically 1 to 2 eV too narrow, and can close."], "caution": "Some of these results are doubtful; see the notes after them.", "structure": {"cell": {"a": 10.942, "b": 6.244, "c": 5.277, "beta": 92.03}, "sites": [["Ag", "4i", 0.2786, 0, 0.9839], ["Zn", "2a", 0, 0, 0], ["Zn", "4h", 0, 0.2585, 0.5], ["F", "4i", 0.0974, 0, 0.6749], ["F", "4i", 0.3969, 0, 0.3633], ["F", "8j", 0.0988, 0.223, 0.1886]], "relaxed_in": "r²SCAN", "starting_structure": "a calculated one from the Alexandria database"}, "values": {"host_band_gap_eV": 3.6, "stable_charges": [0, -1], "further_charges_may_be_stable": true, "transition_levels": [{"charges": "0/-1", "above_valence_band_eV": 2.02, "below_conduction_band_eV": 1.58, "kind": "hole localised at the defect"}], "formation_energy_with_fermi_level_at_valence_band_top_eV": {"0": 1.35, "-1": 3.38}, "formation_energy_with_fermi_level_in_mid_gap_eV": 1.35, "growth_for_these_energies": {"favours_the_defect": "most", "chemical_potentials_from_elements_at_0_K_eV": {"O": -1.1, "F": -2.19}, "in_equilibrium_with": ["the phases into which the crystal would decompose, in its place", "O₂ gas at 1000 K and 1 bar", "solid ZnF₂ from the Materials Project", "solid AgZnF₃ (structure by analogy)", "solid Ag₂F from the Materials Project"]}, "unpaired_electrons": {"0": 1, "-1": 0}, "capture_of_a_carrier": {"charge_before": 0, "captures": "electron", "zero_phonon_line_eV": 1.58, "relaxation_energy_eV": 0.94, "mean_phonon_energy_meV": 44, "huang_rhys_factor": 21.5, "classical_barrier_to_nonradiative_capture_eV": 0.11, "emission_peak_if_radiative_eV": 0.63, "emission_width_at_300_K_eV": 0.58}}, "ground_state": {"method": "r²SCAN", "program": "our DFT code", "energy_above_hull_meV_per_atom": 57, "magnetic_order": "none"}, "notes_on_the_results": {"notes": ["Charges from +1 to −1 were calculated, in a supercell of 78 atoms whose images lie 10.6 Å apart. There, at one mean-value k-point, away from Γ, VASP relaxed eleven defect structures with PBEsol, and then, with r²SCAN, the best at each charge that the defect held. A relaxation stops, often at its first step in the second functional, once it is predicted to gain under 4 meV more in the first or 8 meV in the second, and that gain is counted. One that runs out of steps may have up to 50 meV left. The size correction (after Kumagai and Oba) uses a static permittivity of 6.9 to 8.3 by axis. Of three sites it is on the one that is lowest at a charge of −1, by 0.34 and 0.52 eV in PBEsol. Its other charges were started only there, and on another site its levels may differ.", "Aligned by the mean electrostatic potential, HSE06's valence-band top lies 1.08 eV below r²SCAN's, and its conduction-band bottom 0.55 eV above r²SCAN's, whose gap is 1.97 eV with the supercell's settings. Unless it is said below, a deep level stays put while those edges move, so its depth changes by that edge's shift.", "At the level (0/−1) the hole is localised on a single Ag (one with 2 F and 1 O neighbours). Its energy is taken from the orbital that it empties, in the distorted cell with that orbital filled, since r²SCAN would spread it out, and moves with the valence-band top from r²SCAN to HSE06. It isn't known whether the defect can turn positive, since no starting structure put a second hole into the first one's distortion.", "At a charge of −1, it has 3 Zn at 1.95 Å and 1 Ag at 2.19 Å, where F had 3 Zn at 2.05 to 2.13 Å and 1 Ag at 2.52 Å. At a charge of 0 the defect has the localised hole. 68% of its orbital is on one Ag, with 14% on one O nearby. The Ag's bond to O, of 2.19 Å, shortens by 0.05 Å, and its 2 bonds to F, of 2.40 Å, shorten by 0.04 Å. The Ag moves 0.26 Å relative to those neighbours.", "These energies put the crystal 57 meV per atom above its competing phases of other formulas, so it is taken as level with them, which narrows the chemical potentials' range or fixes them.", "At a charge of 0 the defect can capture an electron from the conduction-band bottom, which frees 1.58 eV. The atoms then move, by 6.0 amu^½ Å in mass-weighted distance, and give 0.94 eV to phonons, so the emission peaks at 0.63 eV. Of that relaxation, 0.43 eV is the correction for the cell's size, mostly for the ions' polarisation beyond it. The motion and its forces are only those within the cell. By the forces that set off that motion, the phonons' mean energy is 44 meV, and so the Huang–Rhys factor is 22. That makes the band 0.48 eV wide at half its height in the cold, and 0.58 eV at 300 K. The two states' parabolas cross 0.11 eV up, which is the classical barrier to capture without light. Any error in HSE06's gap passes into these energies. Stiff modes rule the phonons' mean energy, so the Huang–Rhys factor is a lower bound. In our tests in GaN, this method's emission peaks were 0.15 to 0.9 eV too low.", "By this method a hole also traps itself in the perfect crystal, by 1.35 eV, so no more than the rest of its depth binds it to the defect.", "F₂ and O₂ are taken as no richer than at 1000 K and 1 bar, and all else is at 0 K. With the Fermi level less than 0.22 eV below the conduction-band bottom its energy is below zero, so it would form until it had pushed the Fermi level back. No growth is in equilibrium with so unstable a crystal. Its own atoms' chemical potentials are on average 0.06 eV higher than those that are used, and one element's may be many times that, which would shift the formation energies, but not the levels.", "Only the nearest neighbours are listed, so longer bonds may be left out. HSE06 often makes so wide a gap too narrow, by a few tenths of an eV or, in the widest, by over 2 eV, so levels may lie further from one edge or both than is given, and one just inside the true gap may be missed. The edges' error also passes into the formation energies of charged states, and of those with a shallow or localised carrier."]}, "run_times": {"this_property": ["Our DFT code, r²SCAN single point (13 atoms, 50 k-points): 7 s on 4 vCPUs (Intel Xeon).", "Our DFT code, HSE06 single point (13 atoms, 50 k-points): 31 s on 16 vCPUs (AMD EPYC).", "Our DFT code, r²SCAN single point with band energies (13 atoms, 135 k-points, bands at 4 k-points): 11 s on 4 vCPUs (Intel Xeon).", "Our DFT code, r²SCAN DFPT Γ-point phonons, permittivity and Born charges with their ground state (13 atoms, 90 k-points, further k-points of its own for the field's response): 63 s on 16 vCPUs (Intel Xeon).", "pydefect, finite-size charge corrections, 15 runs: 1 to 4 s each on 4 vCPUs, summing to 33 s.", "Its runs, timed or not, include those on the perfect crystal, and any on an element, but not those behind its hull of competing phases."]}}